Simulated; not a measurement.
{"formula": "Cs2Cu3AcF12", "space_group": "R-3m", "property": "electric field gradients and quadrupole couplings", "method": {"name": "r²SCAN", "program": "dft", "known_error": "These runs use the DFT code's usual PAW data, as the ground state did."}, "notes": ["The gradients are for atoms at rest. Vzz is the tensor's principal value of largest size. A coupling is the size of eQVzz/h, for the isotope's tabulated quadrupole moment Q (Stone, IAEA, INDC(NDS)-0833, 2021). A site's number counts its element's sites in the structure's order.", "We haven't compared a gradient at Ac with measurement, so the known error doesn't cover it.", "The gradients are those of the magnetic state, whose order, uneven filling of the orbitals or slight distortion can give a site a gradient or an asymmetry that the structure's symmetry forbids. Where it makes a site's atoms differ, the largest is given. An NQR line leaves out the hyperfine field of that order, which would split it.", "The values leave out spin–orbit coupling.", "The remaining notes are on the crystal's structure and ground state.", "Without a U, r²SCAN can turn an insulating oxide or halide with moments into a metal.", "r²SCAN can give a metal moments that are too large, or that the real one lacks, and can choose the wrong order."], "caution": "Some of these results are doubtful; see the notes after them.", "structure": {"cell": {"a": 7.685, "c": 16.78}, "sites": [["Cs", "6c", 0, 0, 0.3935], ["Cu", "9d", 0.5, 0, 0.5], ["Ac", "3a", 0, 0, 0], ["F", "18h", 0.1197, 0.8803, 0.147], ["F", "18h", 0.1558, 0.8442, 0.7216]], "relaxed_in": "r²SCAN", "starting_structure": "a calculated one from the Alexandria database"}, "values": {"sites": {"Cs": {"Vzz_1e21_V_per_m2": -1.69, "asymmetry": 0.0, "isotope": "133Cs", "quadrupole_coupling_size_MHz": 0.14, "highest_NQR_line_MHz": 0.03}, "Cu": {"Vzz_1e21_V_per_m2": 14.6, "asymmetry": 0.08, "Vzz_axis": "towards a neighbouring F", "isotope": "63Cu", "quadrupole_coupling_size_MHz": 77.4, "highest_NQR_line_MHz": 38.8}, "Ac": {"Vzz_1e21_V_per_m2": 32.4, "asymmetry": 0.0}, "F1": {"Vzz_1e21_V_per_m2": 11.0, "asymmetry": 0.08}, "F2": {"Vzz_1e21_V_per_m2": 9.64, "asymmetry": 0.24}}}, "ground_state": {"method": "r²SCAN", "program": "dft", "energy_above_hull_meV_per_atom": 28, "magnetic_order": "ferromagnetic", "kind_of_order_is_decided_in_this_method": false}, "notes_on_the_results": {"notes": ["Among the atoms of Cu, Vzz lies along 3 different directions.", "By Löwdin's projections in the DFT code, Cu's d orbitals hold 9.03 electrons, and dxy + dx²−y² − (dxz + dyz)/2 − dz² is +0.44, with z along the axis of Vzz. These counts move charge from anions to cations, so they compare only between sites with like neighbours, and to about 0.03 electron. A positive imbalance makes Vzz more positive, but uneven p orbitals, which aren't counted, often outweigh it.", "At Cs, Ac, F1 and F2, a coarser mesh of k-points may change the gradient by up to a quarter, or by 0.04 × 10²¹ V/m² where it is small.", "The remaining notes are on the crystal's structure and ground state.", "The magnetic order is undecided, since the lowest states are too close to rank with confidence."]}, "run_times": {"this_property": ["r²SCAN single point with electric field gradients (18 atoms, 9×9×9 k-mesh, spin-polarised): 28 s on 16 vCPUs (Intel Xeon).", "r²SCAN single point with electric field gradients on a coarser k-mesh as a check (18 atoms, 7×7×7 k-mesh, spin-polarised): 93 s on 4 vCPUs (Intel Xeon).", "r²SCAN single point (18 atoms, 400 k-points, spin-polarised): 71 s on 16 vCPUs (Intel Xeon).", "Together these used 33 vCPU-minutes."]}}